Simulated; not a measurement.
{"formula": "Sc2MgAg2", "space_group": "P4/mbm", "property": "electric field gradients and quadrupole couplings", "method": {"name": "r²SCAN", "program": "dft", "known_error": "In our tests on 74 crystals, 83 quadrupole couplings of various elements lay typically 10% from the measured ones, and within 25% four times in five, though small ones can be far off."}, "notes": ["The gradients are for atoms at rest. Vzz is the tensor's principal value of largest size. A coupling is the size of eQVzz/h, for the isotope's tabulated quadrupole moment Q (Stone, IAEA, INDC(NDS)-0833, 2021)."], "caution": "Some of these results are doubtful; see the notes after them.", "structure": {"cell": {"a": 7.77, "c": 3.461}, "sites": [["Sc", "4g", 0.1638, 0.6638, 0], ["Mg", "2b", 0, 0, 0.5], ["Ag", "4h", 0.3681, 0.8681, 0.5]], "relaxed_in": "r²SCAN", "starting_structure": "a calculated one from the Alexandria database"}, "values": {"sites": {"Sc": {"Vzz_1e21_V_per_m2": 1.89, "asymmetry": 0.44, "Vzz_axis": "at right angles to c", "isotope": "45Sc", "quadrupole_coupling_size_MHz": 10.1, "highest_NQR_line_MHz": 2.11}, "Mg": {"Vzz_1e21_V_per_m2": 1.6, "asymmetry": 0.0, "isotope": "25Mg", "quadrupole_coupling_size_MHz": 7.72, "highest_NQR_line_MHz": 2.32}, "Ag": {"Vzz_1e21_V_per_m2": 7.57, "asymmetry": 0.7}}}, "ground_state": {"method": "r²SCAN", "program": "dft", "energy_above_hull_meV_per_atom": 8, "magnetic_order": "none"}, "notes_on_the_results": {"notes": ["At Mg and Ag, a coarser mesh of k-points may change the gradient by up to a quarter, or by 0.04 × 10²¹ V/m² where it is small."]}, "run_times": {"this_property": ["r²SCAN single point with electric field gradients (10 atoms, 1,944 k-points): 15 s on 16 vCPUs (AMD EPYC).", "r²SCAN single point with electric field gradients (10 atoms, 882 k-points): 27 s on 4 vCPUs (AMD EPYC).", "Together these used 5.8 vCPU-minutes."]}}